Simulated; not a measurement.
{"formula": "Ti6IrP2", "space_group": "P-62m", "property": "magnetic moments under pressure", "method": {"name": "r²SCAN, from cells of slightly less and more volume with the shape and atoms relaxed, at 0 K", "program": "dft", "known_error": "In our tests of r²SCAN on three strongly magnetic metals, the net moment's fall with pressure was within 12% of the measured one in two of them, but three times too small in YFe₂, and in 29 crystals whose d ln m/d ln V was 1 or more, another meta-GGA found no magnetic order in half, and typically differed by a factor of two in the rest."}, "notes": ["The values leave out spin–orbit coupling."], "caution": "Some of these results are doubtful; see the notes after them.", "values": {"log_moment_slope_with_log_volume": null, "hydrostatic_bulk_modulus_GPa": 156}, "structure": {"cell": {"a": 6.903, "c": 3.359}, "sites": [["Ti", "3f", 0.4171, 0, 0], ["Ti", "3g", 0.7329, 0, 0.5], ["Ir", "1a", 0, 0, 0], ["P", "2d", "1/3", "2/3", 0.5]], "relaxed_in": "r²SCAN", "starting_structure": "a guess, made by putting other elements into a structure that a learned potential had relaxed, and scaling its cell"}, "ground_state": {"method": "r²SCAN", "program": "dft", "energy_above_hull_meV_per_atom": 91, "magnetic_order": "antiferromagnetic"}, "notes_on_the_results": {"notes": ["With 2% less and more volume (steps of 0.02 in ln V), and the shape and atoms relaxed, in the same magnetic order, the pressure changes by +3.28 and −2.96 GPa, which is a bulk modulus of 156 GPa. Each 1% of volume changes a by 0.26% and c by 0.47%.", "The integral of the spin density's size, which is 0.13 μB per atom, changes by −18.46% when squeezed and by +34.76% when stretched. Those make no single slope, as where the spin state changes. The squeezed side alone gives a d ln m/d ln V of 9.23 and the stretched side 17.38, and neither counts as a result.", "The remaining notes are on the crystal's structure and ground state.", "Only some starts reach its moments, and DFT often gives such a metal moments that the real one lacks, so this one's may not be real.", "In its magnetic order, a distortion strains the crystal by up to 0.2%, which is averaged out in the structure that is given."]}, "run_times": {"this_property": ["r²SCAN relaxation in a fixed cell, 8 runs (18 atoms, 300 k-points, spin-polarised): from 1.7 min (3 steps) to 3.8 min (4 steps) on 16 vCPUs, summing to 21 min."]}}